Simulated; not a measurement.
{"step": "AlHI2* → AlHI* + I*", "face": "θ-CuAl₂(101)", "about": "Part of a network of reactions for the thermal atomic layer deposition of CuAl2 on itself. The slab was cut from the crystal at rev-vdW-DF2's lattice (a = 6.044, c = 4.870 Å), and is 6.3 Å thick, with its lowest 42% of atoms held and Al and Cu outermost. In rev-vdW-DF2 its surface energy is 20% above that of the lowest face that was tried, (001), at chemical potentials midway between those of the film's equilibria with its two neighbouring solids. In rev-vdW-DF2's tests of this slab with Cl, CO and an adatom, a finer k-mesh than the energies' moved an energy of adsorption by up to 0.03 eV (2.5%), a wider cell (where the site was the same) by 0.01 eV (1.1%), and more held layers by 0.11 eV (10.4%), where the percentages are of those energies' mean size. By rev-vdW-DF2's static energies this ending would take up more Al even at the film's Al-poor limit, so a lone fragment here binds to a face that would probably be partly covered. The film is taken to be this form of the crystal, though it may grow in another, or be amorphous.", "method": "Plane-wave PAW DFT in our DFT code. rev-vdW-DF2 made the structures and vibrations, from starts that learned potentials proposed, and r²SCAN+rVV10, optB88-vdW and RPBE are single points on those structures. optB88-vdW is close kin to rev-vdW-DF2, so their agreement shows little, and RPBE has no dispersion, so it binds large fragments too weakly. A star marks what is adsorbed. Each fragment is alone in its cell on a clean face, where a film that grows is crowded and rough. Energies are electronic, with no zero-point energy unless they say so. The slab is Al48Cu24, with its lowest 30 atoms held, in a cell of 1.41 nm² by 22.5 Å, with a dipole correction. Its k-mesh is 2×2 shifted for structures and 3×3 shifted for energies, which are extrapolated from a Gaussian smearing of 0.2 eV. Each energy had a search for lower electronic states. rev-vdW-DF2's also tested for a magnet, and the other methods have spin only where it found one. Wavenumbers are with the slab held still, so by the reduced mass the stretch of a bond to one of its atoms is too low, by up to about half where that atom is much the lighter. Reactants and products are each at their lowest found, and apart, from runs that aren't among those timed here. Free molecules and solids were relaxed in rev-vdW-DF2 too, in cells and meshes of their own, and each method has one cutoff for them and the slab. Atoms count as bonded within 1.22 times the sum of their covalent radii plus 0.1 Å, and hollows of different stacking aren't told apart.", "search": "The learned potential PET-MAD began 18 scans and 40 guesses with the bonds half made, and refined the lowest, which it also tried at 24 other places. Another learned potential climbed from 32 copies of the lowest tops. DFT tried 4 of the lowest paths, and a lower one may exist. Moves between sites and conformers are taken to be faster than the step. One calculator jumped between all these structures, which is the likely cause of any warning on its trajectory's energy.", "known_errors": ["Against 15 barriers of small molecules on Ru, Rh, Ir and NiAl, derived from measurements (three are those of functionals that match molecular beams, one of them RPBE), the mean absolute error was 0.41 eV (46% of the mean size) in rev-vdW-DF2, 0.50 (55%) in r²SCAN+rVV10, 0.35 (39%) in optB88-vdW and 0.16 (18%) in RPBE. On average rev-vdW-DF2 put the 7 from the gas 0.56 eV (77%) too low, the 5 splittings on the surface 0.29 eV (31%) too low and the 3 recombinations 0.28 eV (22%) too high. In rev-vdW-DF2, 29 differences between them of over 0.2 eV (0.87 on average) were 58% off, and 86% had the right sign. So rev-vdW-DF2 missed our pass mark (0.2 eV and 25%, with differences under 50% off and 85% right in sign). RPBE met it. Trends between faces are barely tested. No measured case had a halogen, a precursor or a large ligand, or was on Mo or a silicide.", "In all 26 whole reactions that were checked against tabulated enthalpies (of metal halides, carbonyls and RuO₄), all four methods put the way from the gaseous precursor to the film too far uphill, by a mean 1.6 to 1.9 eV a molecule (47% to 57% of the mean size). Their spread doesn't show this error, and how it's shared among the steps is unknown.", "A random 162 steps were searched again on PET-MAD alone, about three times as hard and from another seed. In rev-vdW-DF2 its top was over 0.1 eV lower (about 14% of a typical barrier) in 24, and that much higher in 11. Only 10 of the lower ones were converged saddles that lead to the products, and those were at most 0.5 eV lower.", "As a test of the program alone, VASP made r²SCAN+rVV10 single points on the same structures for 1099 steps of smaller fragments without spin. Its barriers differed from our DFT code's by a mean 0.004 eV (0.6% of their mean size), and by at most 0.03."], "outcome": "The top is a saddle that was converged on DFT's forces, with a negative curvature along its mode. DFT relaxations from its two sides gave the structures before and after it. Those could stop at 0.05 eV/Å, so either may be a shelf and no true minimum.", "top_above_the_reactants_eV": {"rev-vdW-DF2": 0.0, "r²SCAN+rVV10": 0.0, "optB88-vdW": 0.0, "RPBE": 0.01, "range": "0.01 eV, of values near zero (0.00 eV without RPBE)"}, "top_above_the_free_molecule_eV": {"rev-vdW-DF2": -1.75, "r²SCAN+rVV10": -2.02, "optB88-vdW": -1.75, "RPBE": -0.87, "range": "1.15 eV, 72% of their mean size (0.27 eV without RPBE)", "signs": "agree"}, "reaction_energy_eV": {"rev-vdW-DF2": -0.13, "r²SCAN+rVV10": -0.14, "optB88-vdW": -0.09, "RPBE": -0.27, "range": "0.18 eV, 114% of their mean size (0.05 eV without RPBE)", "signs": "agree"}, "rates": {"about": "By transition-state theory, at kT/h over the highest in free energy of the top and the two sides, with no tunnelling, diffusion or count of equivalent paths. Where two fragments meet, a constant is per site, and is to be multiplied by both coverages. The adsorbate's atoms vibrate harmonically on a rigid slab, with imaginary modes and those under 50 cm⁻¹ raised to that, which understates the entropy of what is loosely bound.", "°C": [200, 300, 400], "forward": {"rev-vdW-DF2_zero_point_change_to_the_top_eV": -0.01, "rev-vdW-DF2_prefactor_over_the_top_at_300_°C_per_s": "1.8e+12", "log10_rate_constant_per_s": {"rev-vdW-DF2": [12.3, 12.3, 12.3], "r²SCAN+rVV10": [12.3, 12.3, 12.3], "optB88-vdW": [12.3, 12.3, 12.3], "RPBE": [12.2, 12.2, 12.2], "range": [0.1, 0.1, 0.1], "range_without_RPBE": [0.0, 0.0, 0.0]}}, "backward": {"rev-vdW-DF2_zero_point_change_to_the_top_eV": -0.01, "rev-vdW-DF2_prefactor_over_the_top_at_300_°C_per_s": "3.9e+12", "log10_rate_constant_per_s": {"rev-vdW-DF2": [11.3, 11.5, 11.7], "r²SCAN+rVV10": [11.1, 11.4, 11.6], "optB88-vdW": [11.7, 11.8, 12.0], "RPBE": [9.7, 10.2, 10.6], "range": [2.0, 1.6, 1.4], "range_without_RPBE": [0.6, 0.4, 0.4]}}, "from_the_gas": {"about": "Of an ideal gas that is trapped at every collision, and then either leaves or takes this step, on 15 sites a nm².", "collisions_per_site_and_s_at_10_Pa": [4800.0, 4400.0, 4000.0], "log10_chance_per_collision": {"rev-vdW-DF2": [0.0, 0.0, 0.0], "r²SCAN+rVV10": [0.0, 0.0, 0.0], "optB88-vdW": [0.0, 0.0, 0.0], "RPBE": [0.0, 0.0, 0.0], "range": [0.0, 0.0, 0.0], "range_without_RPBE": [0.0, 0.0, 0.0]}}}, "in_rev-vdW-DF2": {"apart": {"AlHI2*": "Al to 1 Cu; I to 1 Al (×2)", "AlHI*": "Al to 2 Al and 1 Cu; H to 1 Al", "I*": "I to 1 Al and 1 Cu"}, "along_the_path": {"before": {"eV_against_the_top_on_the_structures_mesh": 0.0, "parting_Al1–I3_Å": 2.9, "bonded": "Al to 1 Cu; I to 1 Al (×2)"}, "top": {"eV_against_the_top_on_the_structures_mesh": 0.0, "parting_Al1–I3_Å": 3.08, "bonded": "Al to 1 Cu; I to 1 Al (×2)"}, "after": {"eV_against_the_top_on_the_structures_mesh": -0.14, "parting_Al1–I3_Å": 4.25, "bonded": "Al to 1 Al and 1 Cu; I to 1 Al and 1 Cu; I to 1 Al"}}, "at_the_top": {"bonds_to_the_slab_Å": {"Al1–Cu(s)": [2.34], "I3–Al(s)": [2.65], "I4–Al(s)": [2.98]}, "own_bonds_Å": {"Al1–H2": 1.59, "Al1–I3": 3.08, "Al1–I4": 2.69}, "bader_charge_e": -0.22, "bader_charges_e": {"Al1": 1.81, "H2": -0.68, "I3": -0.66, "I4": -0.69}, "work_function_eV": {"clean": 4.6, "with_it": 4.72}, "d_band_centre_of_the_bonded_atoms_when_clean_eV": -3.3, "largest_move_of_a_slab_atom_Å": 0.27, "wavenumbers_cm-1": "23i 20 22 35 59 74 119 203 270 458 494 1860", "structure_Å": "Al1 0.00 0.00 1.94; H2 0.47 0.72 3.27; I3 1.98 -2.32 2.40; I4 -2.35 -1.16 2.53; Cu(s) 0.30 0.25 -0.37; Al(s) 1.93 -1.50 -0.12; Al(s) -3.91 -1.37 0.00"}}, "notes": ["No barrier was sought between the gas and its adsorbed state."], "run_times": ["a search for a fragment's poses with the learned potential PET-MAD (76 atoms): 429 s on 16 vCPUs (Intel Xeon).", "a search for a step's saddles with the learned potential PET-MAD (76 atoms): 551 s on 16 vCPUs (Intel Xeon).", "rev-vdW-DF2 search for a saddle and its ends in our DFT code, with the learned potential PET-MAD choosing the steps, 2 runs (76 atoms): 183 to 822 s each on 16 vCPUs (AMD EPYC).", "rev-vdW-DF2 relaxation of a slab in our DFT code (72 atoms): 53 s on 16 vCPUs (Intel Xeon).", "rev-vdW-DF2 single point on a slab in our DFT code, with a search for lower electronic states, 3 runs (72 to 76 atoms): 18 to 276 s each on 16 vCPUs (AMD EPYC, Intel Xeon).", "r²SCAN+rVV10 single point on a slab in our DFT code, with a search for lower electronic states, 2 runs (72 to 76 atoms): 108 to 152 s each on 16 vCPUs (AMD EPYC, Intel Xeon).", "optB88-vdW single point on a slab in our DFT code, with a search for lower electronic states, 2 runs (72 to 76 atoms): 28 to 52 s each on 16 vCPUs (AMD EPYC).", "RPBE single point on a slab in our DFT code, with a search for lower electronic states, 2 runs (72 to 76 atoms): 21 to 56 s each on 16 vCPUs (AMD EPYC, Intel Xeon).", "searches for saddles and their ends with a learned potential, and not DFT (76 atoms): 16 s on one shared H100.", "rev-vdW-DF2 force constants of an adsorbate by finite differences in our DFT code (76 atoms): 259 s on 16 vCPUs (AMD EPYC)."]}